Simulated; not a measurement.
{"formula": "Ca2TiO(PO4)2", "space_group": "Cc", "property": "electronic permittivity and Born charges", "method": {"name": "HSE06 perturbation theory, with the ions held, on the structure from r²SCAN", "program": "dft", "known_error": "In our tests of HSE06 on 19 crystals without moments, the electronic permittivity was typically 2% from the measured one, and at worst 35% too low."}, "notes": ["The indices and the reflectance, at normal incidence, hold well below the gap and above the vibrations, and the polarisability is by Clausius and Mossotti's relation. A single permittivity is a mean over directions, and the single index and the reflectance follow from the mean electronic permittivity. The principal indices are listed lowest first, and the birefringence is their spread.", "Tensors have x along a and y in the plane of a and b, and a Born tensor is that of the atom at its site's listed position, with a row for each direction of the field. An element's sites are numbered in the structure's order.", "The structure's stability wasn't tested in HSE06.", "The remaining notes are on the crystal's structure and ground state.", "In a wide-gap oxide of Ti, V, Nb, Ta, Mo or W, the gap in r²SCAN is typically 0 to 15% below the measured edge of absorption, by our tests."], "values": {"electronic_permittivity": 3.3, "refractive_index": 1.82, "principal_refractive_indices": [1.791, 1.793, 1.863], "birefringence": 0.072, "reflectance_below_the_gap": 0.084, "electronic_polarisability_Å3_per_formula_unit": 16.5, "electronic_permittivity_tensor": [[3.31, 0, 0.12], [0, 3.21, 0], [0.12, 0, 3.38]], "born_charges_e": [{"site": "Ca1", "mean": 2.68, "tensor": [[2.64, 0.09, 0.04], [0.01, 3.03, -0.01], [-0.09, 0.11, 2.36]]}, {"site": "Ca2", "mean": 2.54, "tensor": [[2.47, 0.01, -0.11], [-0.01, 2.59, 0.01], [0, 0.01, 2.55]]}, {"site": "Ti", "mean": 5.41, "tensor": [[5.62, 0.73, 0.56], [-0.02, 4.28, -0.41], [1.28, 0.6, 6.32]]}, {"site": "P1", "mean": 3.79, "tensor": [[4.31, -0.11, -0.05], [-0.07, 3.71, -0.01], [-0.96, -0.15, 3.36]]}, {"site": "P2", "mean": 3.67, "tensor": [[3.26, 0.04, 0.45], [-0.01, 4.15, -0.05], [0.14, 0.06, 3.6]]}, {"site": "O1", "mean": -2.65, "tensor": [[-2.34, -0.22, -1.98], [-0.1, -1.66, -0.15], [-1.93, -0.32, -3.96]]}, {"site": "O2", "mean": -1.8, "tensor": [[-1.52, 0.02, -0.13], [0.01, -1.76, 0.47], [0.07, 0.47, -2.11]]}, {"site": "O3", "mean": -2.06, "tensor": [[-1.46, 0.46, -0.1], [0.51, -2.66, 0.65], [-0.14, 0.7, -2.06]]}, {"site": "O4", "mean": -2.09, "tensor": [[-2.82, -0.76, 0.85], [-0.63, -1.65, 0.35], [1.0, 0.36, -1.79]]}, {"site": "O5", "mean": -1.78, "tensor": [[-2.05, -0.44, -0.06], [-0.54, -1.99, 0.06], [-0.05, 0.01, -1.29]]}, {"site": "O6", "mean": -1.75, "tensor": [[-2.01, -0.41, -0.04], [-0.53, -1.98, 0.04], [0, 0.04, -1.27]]}, {"site": "O7", "mean": -2.11, "tensor": [[-3.02, -0.89, 0.82], [-0.79, -1.76, 0.37], [0.9, 0.31, -1.56]]}, {"site": "O8", "mean": -1.79, "tensor": [[-1.55, 0, -0.09], [0.01, -1.79, 0.46], [-0.01, 0.42, -2.02]]}, {"site": "O9", "mean": -2.05, "tensor": [[-1.53, 0.56, -0.15], [0.55, -2.51, 0.71], [-0.2, 0.86, -2.13]]}]}, "structure": {"cell": {"a": 7.155, "b": 15.482, "c": 6.659, "beta": 120.02}, "sites": [["Ca", "4a", 0, 0.0428, 0], ["Ca", "4a", 0.0045, 0.3781, 0.5068], ["Ti", "4a", 0.2376, 0.2467, 0.2414], ["P", "4a", 0.004, 0.1608, 0.5078], ["P", "4a", 0.0038, 0.4265, 0.0073], ["O", "4a", 0.005, 0.2013, 0.0105], ["O", "4a", 0.1168, 0.1038, 0.7236], ["O", "4a", 0.1174, 0.3658, 0.2241], ["O", "4a", 0.1664, 0.2223, 0.4882], ["O", "4a", 0.1753, 0.482, 0.0012], ["O", "4a", 0.3336, 0.0185, 0.5166], ["O", "4a", 0.3441, 0.2762, 0.0259], ["O", "4a", 0.3896, 0.3963, 0.7925], ["O", "4a", 0.3923, 0.1333, 0.2895]], "relaxed_in": "r²SCAN", "starting_structure": "a guess, made by putting other elements into another crystal's structure, and relaxing or resizing it with learned potentials"}, "ground_state": {"method": "r²SCAN", "program": "dft", "energy_above_hull_meV_per_atom": 10, "magnetic_order": "none"}, "run_times": {"this_property": ["HSE06 single point (28 atoms, 12 k-points): 18 s on 16 vCPUs (AMD EPYC).", "HSE06 DFPT permittivity and Born charges with their ground state (28 atoms, 12 k-points, further k-points of its own for the field's response): 80 s on 16 vCPUs (AMD EPYC).", "Together these used 26 vCPU-minutes."]}}